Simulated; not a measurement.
{"subject": "A step of wet etching: the Si–O bond of Si(OH)₃–OSi(OH)₃, attacked in water by HF with H₃PO₄, with 3 further water molecules", "context": "The cluster is a free molecule that stands for one site of SiO₂, with no lattice to hold it. The etchant is met in hot phosphoric acid with a fluoride. Clusters and etchants are crossed systematically, so this needn't be a workable etch, and one step's rate isn't a film's etch rate.", "cluster_smiles": "O[Si](O)(O)[O:2][Si:1](O)(O)O", "etchant_smiles": "[FH:3].OP(O)(O)=O", "numbered_atoms": "1 is the centre, 2 leaves it, and 3 or an atom like it attacks. Protons on N, O, S and halogens are free to move, so the names are of the starting forms.", "total_charge": 0, "method": {"search": "A learned potential (OrbMol-v2), with a correction for the solvent that we fitted to DFT, searched at random for the complexes, intermediates and saddles, with protons passing directly or by way of the other molecules. It kept only paths on which the named etchant breaks the named bond, though a water may bind the centre too, and which leave the cluster's other bonds whole. So an attack by another of the molecules, on another bond or on a capping group may be faster. Most of that search ran on a quicker network that we taught to copy the potential, which then refined the lowest. All structures are closed shells, so no path by way of radicals, or of the solid's own electrons and holes, was searched.", "structures_and_vibrations": "B3LYP-D4 in PySCF, in a C-PCM continuum of water with SMD's radii (but at least 2 Å for metals), then converged the lowest candidates, followed each saddle downhill to both its ends by relaxations in short steps, and gave the vibrations, by differences of its forces. Its basis is def2-SVP on H to F, and def2-TZVP on heavier atoms without the main groups' f functions, with diffuse functions on N, chalcogens and halogens. Every structure, vibration and energy here is from DFT or beyond. ", "energies": "Final energies are single points by PySCF, in the def2-TZVPD basis with density fitting, in SMD's continuum of water at 25 °C, with SMD18's radii for Br and I and at least 2 Å for each metal. Elements past Kr have def2's scalar-relativistic core potentials, and there is no other relativity, no spin–orbit coupling and no counterpoise correction. The second continuum is C-PCM, with 1.2 times the van der Waals radii (1.32 Å for H, and at least 2.4 Å for metals) and no surface tensions. The values in a vacuum are on the same structures. There most ions with two or more negative charges don't bind their last electrons, which only the basis holds in. CCSD(T) is a composite estimate of its basis limit in a vacuum, with ωB97M-V's solvation energy added: Hartree–Fock in quadruple zeta, MP2's correlation extrapolated from triple and quadruple zeta (both by PySCF), and Psi4's DLPNO-CCSD(T) less its local MP2 in triple zeta, with its normal cut-offs, but for a tight one on pairs and looser ones on triples. The bases are jun-cc-pV(n+d)Z for H, B to F and Al to Cl, cc-pwCVnZ for the d block, and aug-cc-pwCVnZ less its highest diffuse shell for the heavier p block, with core potentials from Cu on. The d block's outer cores and the heavier p block's d shells are correlated, and other cores are frozen. On 14 small reactions of ours, the local approximation was 0.014 eV (0.6% of their mean size) from canonical CCSD(T) on average, and at most 0.04 eV (3%), and bound every complex a little too weakly.", "charges_and_bond_orders": "Charges, Wiberg's bond orders (both in intrinsic atomic orbitals) and frontier levels are ωB97M-V's in SMD. Atoms are numbered by their lines in that point's own structure, and angles are in degrees.", "free_energies": "A free energy adds to each method's energy the zero-point and thermal terms of a rigid rotor and harmonic oscillator, with Grimme's free-rotor entropy for soft modes, at 1 mol/L. Each state is the lowest arrangement that was found for it, with no symmetry number or entropy of conformers, so values are for one bond. Changes of conformer and of hydrogen bonds, the moves of protons away from an intermediate's centre or within the reactants' and products' complexes, and a metal's uptake of water are all taken to be fast.", "barriers_and_rates": "The barrier is the largest rise in free energy along the path, from the separate reactants, their complex, or any intermediate that is reached before that rise's top. B3LYP-D4, with estimated thermal terms, judges which minima off the path are so reached. But where such a minimum seemed deep enough to raise the barrier, and its way in lay within about 30 kJ/mol of that top, ωB97M-V at 25 °C settles it for all methods. Every method's barrier is along the path that is lowest by ωB97M-V, which needn't be its own lowest. Rates are Eyring's, with no tunnelling or recrossing. The continuum is that of pure water at 25 °C at every temperature, which is a rough stand-in for a hot or concentrated bath, and its own entropy is counted in the energy. Bringing molecules together costs a gas's entropy here, so a barrier from the separate reactants probably grows too fast with temperature, by roughly 15 kJ/mol in 100 K, and these rates give no reliable activation energy."}, "known_errors": "These calculations missed their check against measurements, in every method. On 31 measured rates of molecules in water, ωB97M-V's barriers are 13 kJ/mol (17%) off on average, which is over a hundredfold in rate. It orders 49 of 53 clearly different pairs of molecules' rates rightly, but its differences are about as far off as the measured ones are large. Against 19 etch rates of Si, Ge and their compounds, each taken as one site's barrier, it's 27 kJ/mol (30%) off, and orders only 16 of 21 clear pairs rightly, so it doesn't predict selectivities. Its 22 activation energies are 30 kJ/mol (51%) too low on average. No molecule tested an oxidation, fluoride's attack on Si, or any bond of Si or Ge but Si–O, and nothing tested HfO₂, ZrO₂, a low-k film or any III–V compound but AlN. For Si–O bonds, ωB97M-V's barriers are 13 kJ/mol (19%) too high on average for four methylsiloxanes with H₃O⁺ and OH⁻, but 30 (30%) too low against six etch rates of silica. In our own tests, three new searches in place of the one, with an earlier and less thorough way of following them up, moved 102 barriers by 4 kJ/mol (6%) on average, 13 of them by over 10, and by at most 26. Converging and vibrating the structures again in a triple-zeta basis on every atom moved 21 smaller cases' barriers by 1.2 kJ/mol (1.4%) on average, and by at most 4. The forces leave out the grid's response. Adding it, on a finer grid, moved 34 structures' free energies by 0.3 kJ/mol on average (0.4% of a typical barrier), and by at most 3.", "separate_reactants": {"about": "The zero of every level is the cluster alone at 1 mol/L, and the etchant together with its waters at 1 mol/L, each in the continuum. That leaves out the coming together of HF and H₃PO₄ from a dilute bath, whose free energy is +3 kJ/mol by ωB97M-V at 1 mol/L, from three waters round each.", "cluster": {"centre": "Si6", "centre's_charge": 1.98, "centre's_neighbours": [{"atoms": "Si6–O5", "group": "O(Si), which leaves", "length_ang": 1.624, "bond_order": 0.7, "charge": -1.03, "hydrogen_bonds_accepted": 0}, {"atoms": "Si6–O7", "group": "OH", "length_ang": 1.631, "bond_order": 0.75, "charge": -0.92, "hydrogen_bonds_accepted": 0, "angle_from_the_leaving_atom": 113}, {"atoms": "Si6–O8", "group": "OH", "length_ang": 1.633, "bond_order": 0.75, "charge": -0.92, "hydrogen_bonds_accepted": 0, "angle_from_the_leaving_atom": 106}, {"atoms": "Si6–O9", "group": "OH", "length_ang": 1.634, "bond_order": 0.76, "charge": -0.92, "hydrogen_bonds_accepted": 0, "angle_from_the_leaving_atom": 110}], "highest_filled_eV": -11.518, "lowest_empty_eV": 0.468}, "etchant_with_its_waters": {"molecules": "H₃PO₄ + HF + 3 H₂O", "highest_filled_eV": -11.449}}, "mechanism": "associative: the centre takes a new group, and the bond breaks afterwards", "lowest_path_found": [{"point": "the reactants' complex", "molecules": "Si₂H₆O₇ + H₃PO₄ + F⁻ + H₃O⁺ + 2 H₂O", "free_energy_at_25_C_kJ_per_mol": {"PBE0-D3(BJ)": 7.0, "r²SCAN-D4": 3.8, "LC-ωPBE-D3(BJ)": 19.9, "ωB97M-V in C-PCM": 27.3}, "energy_without_thermal_terms_by_ωB97M-V_kJ_per_mol": -62.6, "centre": "Si6", "centre's_charge": 1.96, "centre's_neighbours": [{"atoms": "Si6–O5", "group": "O(Si), which leaves", "length_ang": 1.631, "bond_order": 0.7, "charge": -1.03, "hydrogen_bonds_accepted": 0}, {"atoms": "Si6–O7", "group": "OH", "length_ang": 1.63, "bond_order": 0.77, "charge": -0.92, "hydrogen_bonds_accepted": 0, "angle_from_the_leaving_atom": 110}, {"atoms": "Si6–O8", "group": "OH", "length_ang": 1.632, "bond_order": 0.76, "charge": -0.91, "hydrogen_bonds_accepted": 0, "angle_from_the_leaving_atom": 111}, {"atoms": "Si6–O9", "group": "OH", "length_ang": 1.634, "bond_order": 0.74, "charge": -0.91, "hydrogen_bonds_accepted": 1, "angle_from_the_leaving_atom": 110}]}, {"point": "saddle 1", "what": "Between the two ends of its descents, Si6–F10 forms and H25 moves from F10 to O17.", "unstable_mode_per_cm": "211i", "that_mode_mostly_changes": ["Si6–F10", "F10–H25"], "free_energy_at_25_C_kJ_per_mol": {"ωB97M-V": 59.7, "PBE0-D3(BJ)": 54.4, "r²SCAN-D4": 47.2, "LC-ωPBE-D3(BJ)": 61.7, "ωB97M-V in C-PCM": 64.8}, "energy_without_thermal_terms_by_ωB97M-V_kJ_per_mol": -25.6, "centre": "Si6", "centre's_charge": 1.93, "centre's_neighbours": [{"atoms": "Si6–O5", "group": "O(Si), which leaves", "length_ang": 1.641, "bond_order": 0.68, "charge": -1.01, "hydrogen_bonds_accepted": 0}, {"atoms": "Si6–O7", "group": "OH", "length_ang": 1.698, "bond_order": 0.62, "charge": -0.87, "hydrogen_bonds_accepted": 1, "angle_from_the_leaving_atom": 102}, {"atoms": "Si6–O8", "group": "OH", "length_ang": 1.638, "bond_order": 0.77, "charge": -0.9, "hydrogen_bonds_accepted": 0, "angle_from_the_leaving_atom": 116}, {"atoms": "Si6–O9", "group": "OH", "length_ang": 1.648, "bond_order": 0.71, "charge": -0.86, "hydrogen_bonds_accepted": 1, "angle_from_the_leaving_atom": 114}, {"atoms": "Si6–F10", "group": "F", "length_ang": 2.208, "bond_order": 0.21, "charge": -0.62, "hydrogen_bonds_accepted": 1, "angle_from_the_leaving_atom": 83}], "other_changing_bonds": [{"atoms": "F10–H25", "length_ang": 1.269, "bond_order": 0.3}, {"atoms": "O17–H25", "length_ang": 1.104, "bond_order": 0.53}]}, {"point": "intermediate 1", "what": "an adduct", "molecules": "Si₂H₆O₇F⁻ + H₃PO₄ + H₃O⁺ + 2 H₂O", "free_energy_at_25_C_kJ_per_mol": {"ωB97M-V": 34.1, "PBE0-D3(BJ)": 29.7, "r²SCAN-D4": 19.8, "LC-ωPBE-D3(BJ)": 32.5, "ωB97M-V in C-PCM": 42.9}, "energy_without_thermal_terms_by_ωB97M-V_kJ_per_mol": -48.1, "centre": "Si6", "centre's_charge": 1.92, "centre's_neighbours": [{"atoms": "Si6–O5", "group": "O(Si), which leaves", "length_ang": 1.662, "bond_order": 0.65, "charge": -1.02, "hydrogen_bonds_accepted": 0}, {"atoms": "Si6–O7", "group": "OH", "length_ang": 1.786, "bond_order": 0.51, "charge": -0.83, "hydrogen_bonds_accepted": 2, "angle_from_the_leaving_atom": 94}, {"atoms": "Si6–O8", "group": "OH", "length_ang": 1.662, "bond_order": 0.74, "charge": -0.91, "hydrogen_bonds_accepted": 0, "angle_from_the_leaving_atom": 117}, {"atoms": "Si6–O9", "group": "OH", "length_ang": 1.694, "bond_order": 0.65, "charge": -0.85, "hydrogen_bonds_accepted": 1, "angle_from_the_leaving_atom": 117}, {"atoms": "Si6–F10", "group": "F", "length_ang": 1.754, "bond_order": 0.47, "charge": -0.63, "hydrogen_bonds_accepted": 1, "angle_from_the_leaving_atom": 91}]}, {"point": "saddle 2", "what": "Between the two ends of its descents, H32 moves from O17 to O5.", "unstable_mode_per_cm": "412i", "that_mode_mostly_changes": ["O17–H32", "O5–H32"], "free_energy_at_25_C_kJ_per_mol": {"ωB97M-V": 33.4, "PBE0-D3(BJ)": 29.0, "r²SCAN-D4": 20.8, "LC-ωPBE-D3(BJ)": 32.6, "ωB97M-V in C-PCM": 32.0}, "energy_without_thermal_terms_by_ωB97M-V_kJ_per_mol": -43.4, "note": "By ωB97M-V, with the thermal terms, it lies under a neighbouring minimum, and so is no barrier from that side.", "centre": "Si6", "centre's_charge": 1.93, "centre's_neighbours": [{"atoms": "Si6–O5", "group": "OH(Si), which leaves", "length_ang": 1.84, "bond_order": 0.42, "charge": -0.91, "hydrogen_bonds_accepted": 0}, {"atoms": "Si6–O7", "group": "OH", "length_ang": 1.672, "bond_order": 0.69, "charge": -0.88, "hydrogen_bonds_accepted": 1, "angle_from_the_leaving_atom": 88}, {"atoms": "Si6–O8", "group": "OH", "length_ang": 1.666, "bond_order": 0.7, "charge": -0.89, "hydrogen_bonds_accepted": 1, "angle_from_the_leaving_atom": 88}, {"atoms": "Si6–O9", "group": "OH", "length_ang": 1.682, "bond_order": 0.66, "charge": -0.85, "hydrogen_bonds_accepted": 1, "angle_from_the_leaving_atom": 87}, {"atoms": "Si6–F10", "group": "F", "length_ang": 1.703, "bond_order": 0.52, "charge": -0.64, "hydrogen_bonds_accepted": 0, "angle_from_the_leaving_atom": 178}], "other_changing_bonds": [{"atoms": "O5–H32", "length_ang": 1.161, "bond_order": 0.45}, {"atoms": "O17–H32", "length_ang": 1.259, "bond_order": 0.37}]}, {"point": "intermediate 2", "what": "an adduct", "molecules": "Si₂H₇O₇F + H₃PO₄ + 3 H₂O", "free_energy_at_25_C_kJ_per_mol": {"ωB97M-V": 29.1, "PBE0-D3(BJ)": 30.9, "r²SCAN-D4": 22.7, "LC-ωPBE-D3(BJ)": 31.3, "ωB97M-V in C-PCM": 31.4}, "energy_without_thermal_terms_by_ωB97M-V_kJ_per_mol": -51.7, "centre": "Si6", "centre's_charge": 1.94, "centre's_neighbours": [{"atoms": "Si6–O5", "group": "OH(Si), which leaves", "length_ang": 1.882, "bond_order": 0.38, "charge": -0.87, "hydrogen_bonds_accepted": 0}, {"atoms": "Si6–O7", "group": "OH", "length_ang": 1.666, "bond_order": 0.69, "charge": -0.9, "hydrogen_bonds_accepted": 0, "angle_from_the_leaving_atom": 84}, {"atoms": "Si6–O8", "group": "OH", "length_ang": 1.678, "bond_order": 0.66, "charge": -0.86, "hydrogen_bonds_accepted": 1, "angle_from_the_leaving_atom": 86}, {"atoms": "Si6–O9", "group": "OH", "length_ang": 1.657, "bond_order": 0.73, "charge": -0.92, "hydrogen_bonds_accepted": 0, "angle_from_the_leaving_atom": 87}, {"atoms": "Si6–F10", "group": "F", "length_ang": 1.692, "bond_order": 0.53, "charge": -0.64, "hydrogen_bonds_accepted": 0, "angle_from_the_leaving_atom": 178}]}, {"point": "saddle 3", "what": "Between the two ends of its descents, Si6–O5 breaks.", "unstable_mode_per_cm": "126i", "that_mode_mostly_changes": ["O5–Si6"], "free_energy_at_25_C_kJ_per_mol": {"ωB97M-V": 35.6, "PBE0-D3(BJ)": 38.5, "r²SCAN-D4": 31.6, "LC-ωPBE-D3(BJ)": 41.9, "ωB97M-V in C-PCM": 37.0}, "energy_without_thermal_terms_by_ωB97M-V_kJ_per_mol": -42.3, "centre": "Si6", "centre's_charge": 1.97, "centre's_neighbours": [{"atoms": "Si6–O5", "group": "OH(Si), which leaves", "length_ang": 2.273, "bond_order": 0.2, "charge": -0.89, "hydrogen_bonds_accepted": 0}, {"atoms": "Si6–O7", "group": "OH", "length_ang": 1.655, "bond_order": 0.69, "charge": -0.86, "hydrogen_bonds_accepted": 1, "angle_from_the_leaving_atom": 79}, {"atoms": "Si6–O8", "group": "OH", "length_ang": 1.633, "bond_order": 0.77, "charge": -0.9, "hydrogen_bonds_accepted": 0, "angle_from_the_leaving_atom": 83}, {"atoms": "Si6–O9", "group": "OH", "length_ang": 1.646, "bond_order": 0.72, "charge": -0.89, "hydrogen_bonds_accepted": 1, "angle_from_the_leaving_atom": 81}, {"atoms": "Si6–F10", "group": "F", "length_ang": 1.639, "bond_order": 0.58, "charge": -0.61, "hydrogen_bonds_accepted": 0, "angle_from_the_leaving_atom": 178}]}, {"point": "the products' complex", "molecules": "SiH₄O₄ + SiH₃O₃F + H₃PO₄ + 3 H₂O", "free_energy_at_25_C_kJ_per_mol": {"ωB97M-V": 4.7, "PBE0-D3(BJ)": -3.9, "r²SCAN-D4": -6.8, "LC-ωPBE-D3(BJ)": 7.7, "ωB97M-V in C-PCM": 5.7}, "energy_without_thermal_terms_by_ωB97M-V_kJ_per_mol": -71.0, "centre": "Si6", "centre's_charge": 2.0, "centre's_neighbours": [{"atoms": "Si6–O5", "group": "OH(Si), which leaves", "length_ang": 3.576, "bond_order": 0, "charge": -0.9, "hydrogen_bonds_accepted": 1}, {"atoms": "Si6–O7", "group": "OH", "length_ang": 1.615, "bond_order": 0.8, "charge": -0.92, "hydrogen_bonds_accepted": 0}, {"atoms": "Si6–O8", "group": "OH", "length_ang": 1.632, "bond_order": 0.74, "charge": -0.91, "hydrogen_bonds_accepted": 1}, {"atoms": "Si6–O9", "group": "OH", "length_ang": 1.635, "bond_order": 0.74, "charge": -0.91, "hydrogen_bonds_accepted": 1}, {"atoms": "Si6–F10", "group": "F", "length_ang": 1.601, "bond_order": 0.64, "charge": -0.58, "hydrogen_bonds_accepted": 0}]}], "barrier": {"at_25_C_kJ_per_mol": {"ωB97M-V": 59.7, "PBE0-D3(BJ)": 54.4, "r²SCAN-D4": 47.2, "LC-ωPBE-D3(BJ)": 61.7, "ωB97M-V in C-PCM": 64.8}, "range_over_the_methods_kJ_per_mol": 17.6, "that_range_as_percent_of_ωB97M-V's_barrier": 29, "by_ωB97M-V_it_runs": "from the separate reactants to saddle 1", "its_parts_by_ωB97M-V_kJ_per_mol": {"energy_in_a_vacuum": -38.2, "the_continuum": 12.6, "zero_point_energy": 18.2, "thermal_enthalpy": -8.3, "minus_T_times_entropy": 75.4}, "the_same_rise_by_the_structures'_B3LYP-D4_kJ_per_mol": 39.5}, "rates": [{"celsius": 25, "barrier_by_ωB97M-V_kJ_per_mol": 59.7, "log10_of_the_rate_per_second_with_1_mol_per_L_of_etchant_with_its_parts_together": {"ωB97M-V": 2.3, "PBE0-D3(BJ)": 3.3, "r²SCAN-D4": 4.5, "LC-ωPBE-D3(BJ)": 2.0, "ωB97M-V in C-PCM": 1.4}}, {"celsius": 80, "barrier_by_ωB97M-V_kJ_per_mol": 73.4, "log10_of_the_rate_per_second_with_1_mol_per_L_of_etchant_with_its_parts_together": {"ωB97M-V": 2.0, "PBE0-D3(BJ)": 2.8, "r²SCAN-D4": 3.9, "LC-ωPBE-D3(BJ)": 1.7, "ωB97M-V in C-PCM": 1.3}}, {"celsius": 160, "barrier_by_ωB97M-V_kJ_per_mol": 93.4, "log10_of_the_rate_per_second_with_1_mol_per_L_of_etchant_with_its_parts_together": {"ωB97M-V": 1.7, "PBE0-D3(BJ)": 2.3, "r²SCAN-D4": 3.2, "LC-ωPBE-D3(BJ)": 1.4, "ωB97M-V in C-PCM": 1.1}}], "net_reaction": {"about": "That bond's reaction with the neutral reagent, between separate molecules in the continuum with no explicit water, each at 1 mol/L but for water, which is pure. Against eight measured equilibria, ωB97M-V's net reactions are 28 kJ/mol (109%) too favourable for the four in which HF replaces a borate's OH, and 6 (47%) off on average for the rest. Against the NBS tables (Wagman et al., J. Phys. Chem. Ref. Data 11, Suppl. 2, 1982), ωB97M-V in SMD hydrates a lone HF 14 kJ/mol (43%) too weakly, and a water 4 kJ/mol (16%) too strongly, which by itself makes the side with HF too high.", "smiles": "F + O[Si](O)(O)O[Si](O)(O)O >> O[Si](O)(O)F + O[Si](O)(O)O", "free_energy_at_25_C_kJ_per_mol": {"ωB97M-V": -34.1, "PBE0-D3(BJ)": -32.7, "r²SCAN-D4": -37.0, "LC-ωPBE-D3(BJ)": -31.2, "CCSD(T)": -33.4, "ωB97M-V in C-PCM": -30.8}, "energy_without_thermal_terms_by_ωB97M-V_kJ_per_mol": -21.6}, "other_saddles_or_held_points": {"about": "These are the structures' own B3LYP-D4 energies, with no thermal terms, above the reactants' complex. None is on the paths above.", "list": [{"between": ["intermediate 1", "an adduct"], "is_a_saddle": true, "energy_kJ_per_mol": 35.1, "changing_bonds_ang": ["O–H 1.29", "O–H 1.13"]}, {"between": ["the reactants' complex", "an adduct"], "is_a_saddle": true, "energy_kJ_per_mol": 57.0, "changing_bonds_ang": ["Si–F 2.17", "F–H 1.29", "O–H 1.44", "O–H 1.09", "O–H 1.06"]}, {"between": ["the products' complex", "intermediate 1"], "is_a_saddle": true, "energy_kJ_per_mol": 67.7, "changing_bonds_ang": ["O–Si 1.92", "O–H 1.25", "O–H 1.17", "O–H 1.06", "O–H 1.45"]}, {"between": ["the products' complex", "an adduct"], "is_a_saddle": true, "energy_kJ_per_mol": 75.9, "changing_bonds_ang": ["O–Si 1.91", "O–H 1.17", "O–H 1.51", "O–H 1.25", "O–H 1.03"]}]}, "starts_in_the_search": 10627, "series": ["Si–OSi(OH)₃, with OH or F on the centre, in which what changes is the number of F groups on the centre", "Si(OH)–OSi(OH)₃, with OH or OSi(OH)₃ on the centre, in which what changes is the number of OSi(OH)₃ groups on the centre", "Si(OH)₃ bound to another Si through O, in which what changes is the group that leaves", "Si(OH)₃ bound to a glass's dopant through O, in which what changes is the group that leaves", "Si–OSi(OH)₃, with OH or CH₃ on the centre, in which what changes is the number of CH₃ groups on the centre", "M(OH)₃–OM(OH)₃, in which what changes is the element M", "M(OH)₃–OSi(OH)₃, in which what changes is the element M", "Si(OH)₃–OSi(OH)₃ with each etchant"], "structures_ang": {"the separate cluster": ["O -1.557 0.473 2.389", "Si -0.546 -0.387 1.442", "O -1.241 -1.705 0.764", "O 0.661 -0.760 2.476", "O -0.027 0.503 0.187", "Si 0.542 0.548 -1.333", "O -0.601 0.223 -2.450", "O 1.672 -0.627 -1.416", "O 1.112 2.045 -1.658", "H -2.380 0.815 2.008", "H -1.608 -2.391 1.341", "H 1.400 -1.299 2.157", "H -1.300 0.872 -2.620", "H 2.145 -0.771 -2.250", "H 1.728 2.463 -1.038"], "the reactants' complex": ["O 1.278 -2.843 -0.795", "Si 1.584 -1.403 -1.477", "O 2.862 -1.511 -2.483", "O 2.006 -0.277 -0.355", "O 0.281 -0.855 -2.287", "Si -1.224 -0.225 -2.264", "O -1.160 1.400 -2.159", "O -2.038 -0.616 -3.623", "O -2.061 -0.848 -1.007", "F -1.085 -2.879 0.255", "O -1.051 2.752 1.195", "P 0.502 2.699 1.086", "O 0.793 4.246 0.935", "O 0.860 2.058 -0.311", "O 1.217 2.047 2.213", "O -2.282 0.481 1.332", "O -0.822 -1.527 2.243", "O 1.596 -0.586 2.244", "H 0.379 -2.954 -0.377", "H 2.791 -2.062 -3.277", "H 1.968 -0.527 0.609", "H -0.508 1.777 -1.531", "H -1.752 -0.239 -4.469", "H -1.739 -1.694 -0.580", "H 0.140 -1.201 2.287", "H -1.537 1.860 1.256", "H 1.735 4.485 0.887", "H 1.359 1.175 -0.305", "H -3.195 0.557 1.655", "H -2.334 0.083 0.423", "H -1.389 -0.724 2.031", "H -0.920 -2.162 1.397", "H 1.501 0.400 2.355", "H 2.244 -0.889 2.899"], "saddle 1": ["O 2.032 1.813 1.243", "Si 0.414 1.998 1.034", "O 0.098 1.971 -0.572", "O 0.017 3.423 1.717", "O -0.280 0.754 1.791", "Si -1.078 -0.675 1.678", "O -2.543 -0.214 0.956", "O -1.701 -1.274 3.070", "O -0.607 -1.620 0.414", "F 0.746 -1.467 2.637", "O -1.869 -1.752 -1.863", "P -2.201 -0.386 -2.571", "O -0.992 0.027 -3.485", "O -3.438 -0.472 -3.374", "O -2.226 0.704 -1.418", "O 1.938 -1.784 -0.595", "O 2.761 -0.739 1.624", "O 1.339 0.251 -2.292", "H 2.652 2.486 0.923", "H -0.767 1.641 -0.908", "H -0.862 3.802 1.565", "H -3.188 0.238 1.520", "H -1.031 -1.609 3.686", "H 0.345 -1.797 0.224", "H 1.854 -1.074 2.157", "H -1.359 -1.708 -0.990", "H -0.084 0.087 -3.048", "H -2.479 0.362 -0.488", "H 1.798 -1.103 -1.301", "H 2.325 -2.563 -1.022", "H 2.621 -1.148 0.709", "H 2.644 0.243 1.496", "H 2.039 0.620 -2.852", "H 1.086 0.966 -1.659"], "intermediate 1": ["O -0.720 2.696 -0.548", "Si 0.360 2.176 0.560", "O 0.820 3.454 1.468", "O 1.628 1.535 -0.288", "O -0.223 1.084 1.583", "Si -0.468 -0.497 2.033", "O -1.910 -0.692 0.998", "O -1.393 -0.769 3.387", "O 0.246 -1.696 1.073", "F 0.992 -0.476 3.003", "O 0.410 -1.522 -1.480", "P -0.744 -0.837 -2.285", "O -0.192 -0.114 -3.469", "O -1.757 -1.948 -2.733", "O -1.498 0.142 -1.323", "O -2.704 -2.937 -0.499", "O 3.145 0.079 1.340", "O 1.740 1.375 -2.823", "H -1.124 1.974 -1.072", "H 1.199 4.229 1.028", "H 2.279 0.985 0.240", "H -2.704 -0.271 1.359", "H -0.900 -0.738 4.219", "H 1.136 -1.951 1.358", "H 2.520 -0.119 2.069", "H 0.310 -1.619 -0.470", "H 0.936 0.778 -3.140", "H -1.732 -0.203 -0.353", "H -2.246 -3.750 -0.235", "H -2.174 -2.415 -1.929", "H -2.422 -2.255 0.155", "H 3.862 0.588 1.748", "H 1.616 2.271 -3.186", "H 1.709 1.443 -1.789"], "saddle 2": ["O 2.270 1.875 -1.189", "Si 1.170 1.318 -0.144", "O 0.033 2.454 0.105", "O 1.854 0.940 1.302", "O 0.428 -0.040 -0.760", "Si 0.997 -1.781 -0.935", "O 0.967 -1.549 -2.591", "O 2.349 -1.368 -0.054", "O -0.423 -2.222 -0.149", "F 1.481 -3.407 -1.090", "O -3.285 0.303 0.310", "P -2.629 0.109 1.627", "O -3.749 -0.038 2.736", "O -1.736 1.343 2.003", "O -1.757 -1.177 1.776", "O 2.049 0.763 -3.595", "O -1.736 0.253 -1.801", "O 0.251 1.007 3.531", "H 2.221 1.532 -2.128", "H -0.689 2.225 0.727", "H 2.312 0.075 1.250", "H 1.195 -2.337 -3.108", "H 2.983 -2.086 0.091", "H -0.556 -3.179 -0.070", "H -1.212 -1.510 0.978", "H -1.789 1.095 -2.283", "H -3.434 -0.146 3.651", "H -0.981 1.200 2.702", "H 1.617 -0.084 -3.327", "H 1.405 1.210 -4.166", "H -2.391 0.311 -1.041", "H -0.600 0.127 -1.272", "H 0.944 1.004 2.827", "H 0.442 1.779 4.087"], "intermediate 2": ["O 0.754 2.410 -0.751", "Si 1.637 1.051 -0.747", "O 1.862 0.571 0.806", "O 3.010 1.436 -1.527", "O 0.777 -0.118 -1.574", "Si 1.213 -1.938 -1.767", "O 2.605 -1.525 -0.952", "O -0.193 -2.243 -0.904", "O 1.093 -1.711 -3.404", "F 1.614 -3.578 -1.877", "O -3.040 0.303 -0.607", "P -2.328 0.320 0.695", "O -3.311 0.303 1.913", "O -1.462 1.641 0.811", "O -1.369 -0.892 0.952", "O -1.985 0.454 4.130", "O -1.357 0.481 -2.693", "O 0.219 1.569 2.799", "H -0.128 2.344 -0.330", "H 2.259 -0.310 0.910", "H 3.652 0.726 -1.682", "H 3.225 -2.244 -0.766", "H -0.395 -3.181 -0.767", "H 1.225 -2.515 -3.927", "H -0.907 -1.344 0.170", "H -1.350 1.390 -3.032", "H -2.846 0.333 2.824", "H -0.873 1.696 1.636", "H -1.112 0.763 3.798", "H -1.818 -0.414 4.529", "H -2.046 0.462 -1.975", "H -0.125 0.173 -2.064", "H 0.930 1.180 2.238", "H 0.569 2.409 3.135"], "saddle 3": ["O 0.434 2.554 -0.802", "Si 1.431 1.286 -0.990", "O 1.984 0.752 0.464", "O 2.633 1.865 -1.929", "O 0.652 0.023 -1.703", "Si 1.159 -2.192 -1.770", "O -0.390 -2.248 -1.187", "O 1.385 -1.882 -3.357", "O 2.299 -1.698 -0.692", "F 1.482 -3.798 -1.825", "O -3.133 0.179 -0.253", "P -2.242 0.182 0.931", "O -3.023 0.010 2.277", "O -1.458 1.555 1.021", "O -1.165 -0.962 0.956", "O -1.364 0.139 4.267", "O -1.742 0.377 -2.601", "O 0.529 1.482 2.698", "H -0.373 2.379 -0.276", "H 2.205 -0.204 0.430", "H 3.429 1.331 -2.070", "H -0.785 -3.133 -1.130", "H 1.281 -0.959 -3.631", "H 2.919 -2.377 -0.381", "H -0.882 -1.373 0.084", "H -1.875 1.266 -2.964", "H -2.426 0.023 3.107", "H -0.748 1.598 1.745", "H -0.578 0.526 3.820", "H -1.080 -0.736 4.577", "H -2.315 0.334 -1.796", "H -0.282 0.184 -2.080", "H 1.179 1.191 2.014", "H 0.862 2.324 3.046"], "the products' complex": ["O 3.276 0.397 -2.523", "Si 2.805 1.057 -1.092", "O 1.588 2.078 -1.442", "O 4.095 1.844 -0.486", "O 2.343 -0.097 -0.024", "Si 0.022 0.145 2.685", "O 1.595 0.471 2.524", "O -0.868 1.239 1.864", "O -0.391 -1.381 2.270", "F -0.314 0.254 4.247", "O 0.003 -1.372 -0.437", "P -1.038 -0.588 -1.177", "O -0.946 -0.624 -2.719", "O -2.501 -1.051 -0.896", "O -0.923 0.957 -0.807", "O -3.126 -1.545 1.572", "O -3.460 1.133 2.228", "O 1.245 -0.844 -3.945", "H 4.060 -0.174 -2.542", "H 0.666 1.788 -1.279", "H 4.035 2.264 0.386", "H 2.003 0.293 1.640", "H -1.868 1.257 2.014", "H -0.223 -1.591 1.317", "H -0.901 1.136 0.179", "H 1.545 -0.651 -0.243", "H -0.014 -0.709 -3.178", "H -2.752 -1.264 0.067", "H -2.263 -1.688 2.018", "H -3.664 -2.334 1.746", "H -3.944 1.620 1.543", "H -3.577 0.182 2.004", "H 1.485 -1.781 -4.029", "H 2.005 -0.420 -3.481"]}, "run_times": ["search by a learned potential (OrbMol-v2) plus a model of solvation (34 atoms): 951 s on 32 vCPUs (AMD EPYC).", "convergence of saddles, with the descents to their ends, by B3LYP-D4 in C-PCM water, in PySCF, 7 runs (34 atoms): 781 to 1,592 s each on 16 vCPUs (AMD EPYC, Intel Xeon).", "relaxation of the lowest candidates by B3LYP-D4 in C-PCM water, in PySCF, 6 runs (34 atoms): 78 to 889 s each on 16 vCPUs (AMD EPYC).", "vibrations by B3LYP-D4 in C-PCM water, in PySCF, 14 runs (34 atoms): 634 to 926 s each on 32 vCPUs (AMD EPYC, Intel Xeon).", "def2-TZVPD single points in PySCF, in four functionals in SMD water, and in ωB97M-V also in C-PCM and a vacuum, 9 runs (34 atoms): 733 to 1,147 s each on 16 vCPUs (AMD EPYC, Intel Xeon).", "search by a learned potential (OrbMol-v2) plus a model of solvation, 2 runs (15 to 19 atoms): 152 to 689 s each on 16 vCPUs (AMD EPYC, Intel Xeon).", "relaxation of the lowest candidates by B3LYP-D4 in C-PCM water, in PySCF, 2 runs (15 to 19 atoms): 308 to 320 s each on 8 vCPUs (AMD EPYC, Intel Xeon).", "vibrations by B3LYP-D4 in C-PCM water, in PySCF, 2 runs (15 to 19 atoms): 172 to 299 s each on 16 vCPUs (AMD EPYC).", "search by a learned potential (OrbMol-v2) plus a model of solvation, 3 runs (2 to 9 atoms): 11 to 208 s each on 4 vCPUs (AMD EPYC).", "relaxation of the lowest candidates by B3LYP-D4 in C-PCM water, in PySCF, 3 runs (2 to 9 atoms): 12 to 61 s each on 4 vCPUs (AMD EPYC).", "vibrations by B3LYP-D4 in C-PCM water, in PySCF, 3 runs (2 to 9 atoms): 7 to 67 s each on 4 vCPUs (AMD EPYC).", "def2-TZVPD single points in PySCF, in four functionals in SMD water, and in ωB97M-V also in C-PCM and a vacuum, 5 runs (2 to 19 atoms): 11 to 360 s each on 4 vCPUs (AMD EPYC, Intel Xeon)."]}